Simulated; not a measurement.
{"formula": "ZnSnO3", "space_group": "R3c", "property": "core-level shift in X-ray photoemission", "of": {"line": "O 1s", "reference": "IrO₂, in space group 136"}, "method": {"name": "r²SCAN without spin–orbit coupling, with a core electron taken out of one atom in a supercell of 80 atoms, and the valence electrons relaxed (ΔSCF). Our own script subtracts the reference crystal's result", "program": "VASP 6.6.1, with our DFT code and pydefect 0.10.1 for a charged supercell's images", "known_error": "In our tests on 16 lines of oxides with a gap, 11 shifts were 0.4 to 1.5 eV above the measured ones, by 1.1 on average, and the others, which were Ti's and those of the narrow-gap Bi₂O₂Se, were up to 0.8 below them."}, "notes": ["The hole leaves the supercell charged. The screening part includes a correction of +0.50 eV for its periodic images, with the electrons' permittivity of 4.2 to 4.4 that our DFT code gives in r²SCAN.", "Counted from the valence band's top, as the known error's measurements of such crystals are too, a shift tells as much of that top as of the atom's charge. Counted from the Fermi level, as most spectra are, the line would lie higher by up to that top's real distance from the conduction band. The top is r²SCAN's, whose error differs between kinds of state, so a small shift between two crystals with unlike tops may be the functional's.", "A positive shift is a higher binding energy than the reference's. The initial-state part is from the level's depth in the ground state, and the screening part is positive where the hole is screened less well than in the reference. Satellites, vibrations and surfaces are left out.", "The level's depth is from the crystal's own cell, and the screening part from two runs of the supercell with the same settings, with the hole and without. There the hole's atom is a species of its own, and the others may have softer PAW files.", "The reference was calculated at its measured structure.", "The remaining notes are on the crystal's structure and ground state.", "The gap of an oxide of Zn, Cd, In or tetravalent Sn in r²SCAN is often half the real one."], "caution": "The crystal's structure or ground state is in some doubt; see the notes after the results.", "structure": {"cell": {"a": 5.27, "c": 14.021}, "sites": [["Zn", "6a", 0, 0, 0], ["Sn", "6a", 0, 0, 0.2179], ["O", "18b", 0.0358, 0.3569, 0.2876]], "relaxed_in": "r²SCAN", "starting_structure": "a calculated one from the Materials Project"}, "values": {"binding_energy_from_the_valence_band_top_eV": 528.38, "binding_energy_shift_eV": -1.62, "initial_state_part_eV": -3.14, "screening_part_eV": 1.51, "counted_from": "the valence band's top", "reference_counted_from": "the Fermi level"}, "ground_state": {"method": "r²SCAN", "program": "our DFT code", "energy_above_hull_meV_per_atom": 32, "magnetic_order": "none"}, "notes_on_the_results": {"notes": ["The remaining notes are on the crystal's structure and ground state.", "Only estimates put some other structures of this formula higher, so one may still be lower. They rest partly on a stored DFT result in VASP's r²SCAN+rVV10, shifted by a fit to the scale of our DFT code's r²SCAN, and partly on a structure that a learned potential relaxed, and DFT didn't."]}, "run_times": {"this_property": ["Our DFT code, r²SCAN DFPT permittivity and Born charges with their ground state (10 atoms, 196 k-points, 840-point k-mesh for the field's response in a reduced basis): 2.3 min on 16 vCPUs (AMD EPYC).", "pydefect, image-charge correction: 2 s on 4 vCPUs (AMD EPYC).", "Its runs, timed or not, include those on its reference."]}}